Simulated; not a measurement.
{"formula": "Am2ON", "space_group": "R-3m", "property": "magnetic ground state among collinear orders", "method": {"name": "r²SCAN", "program": "dft", "known_error": "On compounds of Ce, Yb and the actinides in our tests, it told rightly whether a magnet has a net moment or is an antiferromagnet in 29 of 41, and gave moments to 30 of 43 that have no magnetic order."}, "notes": ["The moments are spins alone, and a site's is that within a sphere whose radius is about 0.4 of its atom's shortest bond.", "The values with spin–orbit coupling rest on a further run, with no atom moved and the spins started along c. All the others leave it out.", "The polarisation is averaged over about 0.1 eV.", "Nearly all the compounds of Am from which the hull is built are copies of like elements' compounds, so a missing competing phase is likelier than usual.", "A partly filled 5f shell has several states in r²SCAN, and a calculation can end in one that is up to 0.1 eV per atom above the lowest, with another gap and another ranking of the magnetic orders. In our tests, r²SCAN's volumes for metals with moments on americium ran from 4 to 15% too large. In our tests against measurement, r²SCAN bound trivalent americium too weakly, by about 0.8 eV for each Am atom, and tetravalent by 0.4. So it can make americium divalent where it really isn't.", "The moments on americium are the spins alone, without the orbital moment. In trivalent americium, the usual kind, the orbital moment cancels the spin, so americium may really have no moment.", "The fillings of the 5f orbitals in these states weren't compared, so some of the difference between them may not be a coupling of the spins.", "r²SCAN can give a metal moments that are too large, or that the real one lacks, and can choose the wrong order."], "caution": "Some of these results are doubtful; see the notes after them.", "values": {"magnetic_order": "ferromagnetic", "kind_of_order_is_decided_in_this_method": true, "net_moment_μB_per_formula_unit": 13.0, "magnetisation_T": 2.37, "site_moments_μB": {"Am": 5.85, "O": -0.11, "N": -0.31}, "spin_polarisation_at_fermi_level_percent": 97, "with_spin_orbit": {"sizes_of_spin_moments_μB": {"Am": 5.63, "N": 0.27}, "net_spin_moment_μB_per_formula_unit": 12.62}, "without_it_on_the_same_k_points": {"sizes_of_spin_moments_μB": {"Am": 5.85, "N": 0.31}, "net_spin_moment_μB_per_formula_unit": 13.0}, "list_of_orders": [{"order": "parallel spins", "energy_meV_per_magnetic_atom": 0}, {"order": "spins opposed in none of the Am–Am pairs at 3.52 Å, all at 3.61 Å, none at 5.00 Å and all at 5.07 Å", "energy_meV_per_magnetic_atom": 33}, {"order": "spins opposed in all of the Am–Am pairs at 3.52 Å, none at 3.61 Å, all at 5.00 Å and none at 5.07 Å", "energy_meV_per_magnetic_atom": 113}, {"order": "spins opposed in all of the Am–Am pairs at 3.52 Å, all at 3.61 Å, all at 5.00 Å and all at 5.07 Å", "energy_meV_per_magnetic_atom": 151}]}, "structure": {"cell": {"a": 3.557, "c": 17.472}, "sites": [["Am", "6c", 0, 0, 0.2484], ["O", "3a", 0, 0, 0], ["N", "3b", 0, 0, 0.5]], "relaxed_in": "r²SCAN", "starting_structure": "a guess, made by putting other elements into another crystal's structure, with its cell estimated from like compounds, by learned potentials and a fit to DFT's volumes"}, "ground_state": {"method": "r²SCAN", "program": "dft", "energy_above_hull_meV_per_atom": 0}, "notes_on_the_results": {"notes": ["By their coarse meshes of k-points, the list's energies can be several meV off.", "The pairs that O or N bridges at over 140° are Am–N–Am at 5.00 Å (180°); and Am–O–Am at 5.07 Å (180°).", "This is the lowest state found from eight collinear starts. The list's distances and energies, per Am, are from rougher runs with fewer k-points, on the structure relaxed from parallel spins. With the two compared states relaxed and with the full k-points, the best other state lies 32 meV per Am higher. The best other state turns over less often than the simplest orders do, as with two layers up and two down, or unevenly, as with one spin in four. Against parallel spins, the lowest of the simplest lies at +146 meV per Am with the full k-points. The list leaves out further states, from +154 up.", "The minority spin has a gap of 2.16 eV, with the Fermi level within 0.05 eV of its upper edge. DFT can miss strong correlation in the 5f bands of americium, so the real states at the Fermi level may be quite different.", "Spin–orbit coupling takes the ground state's density of states at the Fermi level from 0.62 to 1.12 per eV per atom. So large a change may come from a sharp peak, and is then unreliable."]}}